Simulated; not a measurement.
{"formula": "BaBi2Ga2O7", "space_group": "C2", "property": "lattice thermal conductivity", "of": {"temperature_K": 600}, "method": {"name": "the phonons' Boltzmann equation with three-phonon, four-phonon and isotope scattering, and wave-like tunnelling between branches, on forces from r²SCAN", "program": "The DFT code, phono3py 4.13 and FourPhonon 1.3, with our own scripts for the force constants", "known_error": "In our test of r²SCAN near 300 K on 7 crystals with such strongly damped phonons, it was typically a factor of 1.4 from the measured value, and mostly too low."}, "notes": ["The crystal is taken as perfectly ordered, and any mixing of its elements on one kind of site, as in a solid solution, would usually lower the conductivity, and greatly if their masses differ widely.", "The conductivity is a mean over directions, for the perfect lattice as it is at 0 K, whether or not that survives to this temperature.", "The force constants were fitted to the forces in 142 randomly displaced supercells, with Born charges found by perturbation theory with r²SCAN.", "The strongest bonds set the cubic forces' share, which says little of a loosely held atom.", "The carriers' medians are weighted by the heat that each mode carries, and that of the free path needn't be the product of the other two. These medians follow whichever modes still carry the heat, so more scattering can raise them.", "Branches are counted from the lowest at each wavevector.", "The phonons' mesh has 770 wavevectors, and a listed mode's share of the heat is that of all its equivalent wavevectors together. The modes nearest Γ also stand for the longer waves that the mesh misses, so their shares, and those of the lowest frequencies, depend on the mesh. The four-phonon rates are sampled at random, so the lifetime and share of a mode that is scattered mostly that way can be far off.", "Tunnelling between branches is in the conductivity, and is left out of the shares of the heat and of the medians.", "An element's sites are numbered in the order in which the structure lists them.", "Wavevectors q are in the reciprocal axes of the conventional cell.", "The vibrations are calculated without spin–orbit coupling, which can shift them with such heavy atoms.", "The remaining notes are on the crystal's structure and ground state.", "With spin–orbit coupling a gap in r²SCAN is usually too narrow, so it needn't be nearer the real one than the gap without."], "caution": "Some of these results are doubtful; see the notes after them.", "values": {"conductivity_W_per_m_K": 0.87, "conductivity_by_axis_W_per_m_K": {"a": 0.99, "b": 0.88, "c": 0.77}, "principal_conductivities_W_per_m_K": [0.75, 0.88, 0.99], "isotopically_pure_conductivity_W_per_m_K": 0.87, "conductivity_in_100_nm_grains_W_per_m_K": 0.79, "conductivity_by_axis_within_one_100_nm_grain_W_per_m_K": {"a": 0.89, "b": 0.79, "c": 0.71}, "frequency_below_which_heat_is_carried_in_100_nm_grains_cm-1": {"50%": 35, "90%": 222}, "percent_of_heat_by_the_lowest_three_branches_in_100_nm_grains": 66, "lattice_thermal_diffusivity_mm2_per_s": 0.4, "isochoric_heat_capacity_MJ_per_m3_K": 2.17, "heat_carriers": {"median_free_path_nm": 7.5, "median_speed_km_per_s": 1.7, "median_lifetime_ps": 4.2, "percent_of_heat_capacity_that_carries_half_the_heat": 0.79}, "frequency_below_which_heat_is_carried_cm-1": {"50%": 33, "90%": 197}, "percent_of_heat_by_frequency_cm-1": {"0 to 100": 85, "100 to 200": 5, "200 to 300": 3, "300 to 400": 0, "400 to 500": 1, "500 to 600": 3, "over 600": 2}, "percent_of_heat_by_branch": {"1": 23, "2": 31, "3": 16, "4": 5, "5": 5, "6": 2, "7 to 36": 17}, "modes_that_carry_the_most_heat": [{"branch": 2, "at": "q = (0, 1/11, 1/7)", "equivalent_wavevectors": 4, "frequency_cm-1": 16, "speed_km_per_s": 2.0, "lifetime_ps": 28, "percent_of_heat": 3.1}, {"branch": 2, "at": "q = (1/5, 0, 0)", "equivalent_wavevectors": 2, "frequency_cm-1": 16, "speed_km_per_s": 2.2, "lifetime_ps": 34, "percent_of_heat": 3.0}, {"branch": 1, "at": "q = (0, 1/11, 0)", "equivalent_wavevectors": 2, "frequency_cm-1": 8, "speed_km_per_s": 1.7, "lifetime_ps": 47, "percent_of_heat": 2.0}, {"branch": 3, "at": "q = (0, 1/11, 0)", "equivalent_wavevectors": 2, "frequency_cm-1": 20, "speed_km_per_s": 3.4, "lifetime_ps": 11, "percent_of_heat": 1.9}, {"branch": 3, "at": "q = (0, 0, 1/7)", "equivalent_wavevectors": 2, "frequency_cm-1": 17, "speed_km_per_s": 2.8, "lifetime_ps": 14, "percent_of_heat": 1.7}, {"branch": 2, "at": "q = (1/5, 0, −1/7)", "equivalent_wavevectors": 2, "frequency_cm-1": 17, "speed_km_per_s": 2.0, "lifetime_ps": 22, "percent_of_heat": 1.6}, {"branch": 3, "at": "q = (1/5, 1/11, 0)", "equivalent_wavevectors": 4, "frequency_cm-1": 34, "speed_km_per_s": 3.1, "lifetime_ps": 5.6, "percent_of_heat": 1.6}, {"branch": 2, "at": "q = (0, 1/11, 0)", "equivalent_wavevectors": 2, "frequency_cm-1": 11, "speed_km_per_s": 1.7, "lifetime_ps": 34, "percent_of_heat": 1.5}], "heat_capacity_weighted_anharmonic_linewidth_percent_of_frequency": 7.5, "cubic_forces_at_classical_thermal_displacements_percent_of_harmonic": 25, "four_phonon_percent_of_heat_carrying_phonons_scattering": 27, "tunnelling_percent_of_conductivity": 37}, "structure": {"cell": {"a": 9.858, "b": 5.453, "c": 8.574, "beta": 111.51}, "sites": [["Ba", "2a", 0, 0, 0], ["Bi", "4c", 0.2115, 0.9691, 0.6447], ["Ga", "4c", 0.0586, 0.5046, 0.719], ["O", "2b", 0, 0.6159, 0.5], ["O", "4c", 0.0827, 0.1714, 0.7436], ["O", "4c", 0.0816, 0.5966, 0.198], ["O", "4c", 0.2275, 0.6848, 0.8127]], "relaxed_in": "r²SCAN", "starting_structure": "a calculated one from the Alexandria database"}, "ground_state": {"method": "r²SCAN", "program": "dft", "energy_above_hull_meV_per_atom": 41, "magnetic_order": "none"}, "notes_on_the_results": {"notes": ["The direction of the lowest principal value lies 3° from the normal to a and b.", "The conductivity would be 27% higher without four-phonon scattering, and unchanged in the relaxation-time approximation.", "Our own correction for the longest sound waves, which phono3py's mesh samples poorly, gives 9% of the conductivity.", "The grains' walls are taken to scatter every phonon. The conductivity in grains includes 0.32 W/(m K) of tunnelling, which was calculated again with the walls' scattering added to the modes' widths. The values by axis within one grain include tunnelling.", "Tunnelling isn't calculated again for the mean values without four-phonon scattering and with one isotope of each element, but is held at 0.32 W/(m K).", "By the fitted force constants, the lowest optical mode at Γ is 43 cm⁻¹, moving the atoms mostly along b, with 65% of its kinetic energy on Bi, 21% on O (10% on O3) and 14% on Ga; and the lowest mode of the waves that double the cell, at q = (1/2, 1/2, 1/2), is 28 cm⁻¹, with 50% of its kinetic energy on Bi, 26% on Ba, 13% on O and 11% on Ga. Under 40 cm⁻¹ the fit can be off by tens of cm⁻¹, and can hide a weak instability. A mode can be low because its atoms are heavy, so these shares needn't show which atom is held most loosely.", "At 600 K its phonons are strongly damped. Heat then also shifts their frequencies, which is left out, and can change the value by a third or more.", "A separate calculation of its harmonic spectrum, by frozen waves, found no imaginary mode at its own wavevectors.", "The remaining notes are on the crystal's structure and ground state.", "Without spin–orbit coupling, a wide gap in r²SCAN of an oxide of Bi is typically within about 10% of the measured edge of absorption."]}, "run_times": {"this_property": ["Drawing of randomly displaced supercells: 2 s on 4 vCPUs (Intel Xeon).", "r²SCAN single point, 84 runs: from 7 s (60 atoms, 4 k-points) to 15 s (60 atoms, 2×2×2 k-mesh) on 16 vCPUs (AMD EPYC), summing to 15 min.", "r²SCAN single point, 62 runs: from 15 s (36 atoms, 6 k-points) to 27 s (36 atoms, 12 k-points) on 4 vCPUs (AMD EPYC), summing to 22 min.", "r²SCAN DFPT permittivity and Born charges with their ground state (12 atoms, 48 k-points, further k-points of its own for the field's response): 13 s on 16 vCPUs (AMD EPYC).", "phono3py and FourPhonon, phonon Boltzmann transport with three-phonon scattering and randomly sampled four-phonon processes, after a fit of force constants to given forces (12 atoms, 770 three-phonon q-points): 8.3 min on 16 vCPUs (Intel Xeon).", "Together these used 7.7 vCPU-hours."]}}